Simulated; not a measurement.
{"formula": "Au4Al", "space_group": "P2_13", "property": "plasma frequency and Fermi velocity", "method": {"name": "r²SCAN", "program": "The DFT code and BoltzTraP2 26.3.1", "known_error": "In our tests on 28 metals, its plasma frequencies missed the measured ones by 13% in the median and were mostly too high, most of all in the magnets Fe and FeSn, at 1.7 and 2.6 times the measured."}, "notes": ["BoltzTraP2 interpolated the bands from 680 irreducible k-points. The sums over the Fermi surface are at 300 K, without spin–orbit coupling. The plasma frequency is Drude's, unscreened. All electrons are taken to have one mean free path λ, which isn't calculated. Correlations that make electrons heavier are left out.", "The remaining notes are on the crystal's structure and ground state.", "The measured crystal that matches it was made under high pressure, and may be only metastable at normal pressure."], "values": {"plasma_frequency_eV": 3.67, "rms_fermi_velocity_1e5_m_per_s": 5.33, "resistivity_times_mean_free_path_1e-16_ohm_m2": 21.6}, "structure": {"cell": {"a": 6.977}, "sites": [["Au", "4a", 0.0666, 0.0666, 0.0666], ["Au", "12b", 0.0346, 0.8628, 0.6984], ["Al", "4a", 0.6862, 0.6862, 0.6862]], "relaxed_in": "r²SCAN", "starting_structure": "a measured one from the Crystallography Open Database"}, "ground_state": {"method": "r²SCAN", "program": "dft", "energy_above_hull_meV_per_atom": 0, "magnetic_order": "none"}, "run_times": {"this_property": ["r²SCAN single point with band energies, 10 runs (20 atoms, 128 k-points): from 31 s (bands at 22 k-points) to 4.2 min (bands at 320 k-points) on 16 vCPUs, summing to 22 min.", "BoltzTraP2, band interpolation and Boltzmann transport, 5 runs (20 atoms, 11 bands): from 5 s (22 irreducible k-points) to 11 s (680 irreducible k-points) on 4 vCPUs (AMD EPYC), summing to 34 s.", "Together these used 5.9 vCPU-hours."]}}